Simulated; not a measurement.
{"formula": "Sc3Mg8", "space_group": "R-3m", "property": "magnetic moments under pressure", "method": {"name": "r²SCAN, from cells of slightly less and more volume with the shape and atoms relaxed, at 0 K", "program": "dft", "known_error": "In our tests of r²SCAN on three strongly magnetic metals, the net moment's fall with pressure was within 12% of the measured one in two of them, but three times too small in YFe₂, and in 29 crystals whose d ln m/d ln V was 1 or more, another meta-GGA found no magnetic order in half, and typically differed by a factor of two in the rest."}, "caution": "The crystal's structure or ground state is in some doubt; see the notes after the results.", "structure": {"cell": {"a": 5.044, "c": 33.905}, "sites": [["Sc", "3a", 0, 0, 0], ["Sc", "6c", 0, 0, 0.4533], ["Mg", "6c", 0, 0, 0.0897], ["Mg", "6c", 0, 0, 0.1782], ["Mg", "6c", 0, 0, 0.2721], ["Mg", "6c", 0, 0, 0.3629]], "relaxed_in": "r²SCAN", "starting_structure": "a calculated one from the Alexandria database"}, "values": {"log_moment_slope_with_log_volume": 1.82, "hydrostatic_bulk_modulus_GPa": 45.7}, "ground_state": {"method": "r²SCAN", "program": "dft", "energy_above_hull_meV_per_atom": 13, "magnetic_order": "antiferromagnetic", "kind_of_order_is_decided_in_this_method": false}, "notes_on_the_results": {"notes": ["With 2% less and more volume (steps of 0.02 in ln V), and the shape and atoms relaxed, in the same magnetic order, the pressure changes by +0.95 and −0.88 GPa, which is a bulk modulus of 45.7 GPa. Each 1% of volume changes a by 0.33% and c by 0.35%.", "The integral of the spin density's size, which is 0.06 μB per atom, changes by −3.48% when squeezed and by +3.79% when stretched, so d ln m/d ln V is 1.82.", "The remaining notes are on the crystal's structure and ground state.", "The magnetic order is undecided, since the lowest states are too close to rank with confidence. Only some starts reach its moments, and DFT often gives such a metal moments that the real one lacks, so this one's may not be real."]}, "run_times": {"this_property": ["r²SCAN relaxation in a fixed cell, 7 runs (22 atoms, 200 k-points, spin-polarised): from 74 s (1 step) to 2.7 min (3 steps) on 16 vCPUs, summing to 13 min."]}}